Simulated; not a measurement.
{"formula": "NiAgZn2", "space_group": "P4/mmm", "property": "electric field gradients and quadrupole couplings", "method": {"name": "r²SCAN", "program": "dft", "known_error": "In our tests on 74 crystals, none a known magnet or with a U, 83 quadrupole couplings lay typically 10% from the measured ones, but small ones can be far off, and in four salts with nearly degenerate d orbitals Fe's Mössbauer splittings were mostly 1.6 to 3 times too large."}, "notes": ["The gradients are for atoms at rest. Vzz is the tensor's principal value of largest size. A coupling is the size of eQVzz/h, for the isotope's tabulated quadrupole moment Q (Stone, IAEA, INDC(NDS)-0833, 2021).", "The gradients are those of the magnetic state, whose order, uneven filling of the orbitals or slight distortion can give a site a gradient or an asymmetry that the structure's symmetry forbids. Where it makes a site's atoms differ, the largest is given. An NQR line leaves out the hyperfine field of that order, which would split it."], "caution": "Some of these results are doubtful; see the notes after them.", "values": {"sites": {"Ni": {"Vzz_1e21_V_per_m2": 0.0}, "Ag": {"Vzz_1e21_V_per_m2": 3.35, "asymmetry": 0.0}, "Zn": {"Vzz_1e21_V_per_m2": 0.22, "asymmetry": 0.0, "Vzz_axis": "along c", "isotope": "67Zn", "quadrupole_coupling_size_MHz": 0.658, "highest_NQR_line_MHz": 0.197}}}, "structure": {"cell": {"a": 2.793, "c": 6.961}, "sites": [["Ni", "1a", 0, 0, 0], ["Ag", "1b", 0, 0, 0.5], ["Zn", "2h", 0.5, 0.5, 0.216]], "relaxed_in": "r²SCAN", "starting_structure": "a calculated one from the Alexandria database"}, "ground_state": {"method": "r²SCAN", "program": "dft", "energy_above_hull_meV_per_atom": 31, "magnetic_order": "ferromagnetic", "kind_of_order_is_decided_in_this_method": false}, "notes_on_the_results": {"notes": ["At Ni, Vzz is under 0.005 in size, and is counted as zero.", "At Ag, a coarser mesh of k-points may change the gradient by up to a quarter, or by 0.04 × 10²¹ V/m² where it is small.", "The remaining notes are on the crystal's structure and ground state.", "The magnetic order is undecided, since the lowest states are too close to rank with confidence. DFT often gives a metal weak moments that the real one lacks, so this one's may not be real."]}, "run_times": {"this_property": ["r²SCAN single point with electric field gradients, 2 runs (4 atoms, spin-polarised): 38 s (7,056 k-points) and 2.0 min (17,600 k-points) on 16 vCPUs (AMD EPYC)."]}}